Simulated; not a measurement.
{"formula": "Sr2FeWO6", "space_group": "P2_1/c", "property": "barrier to an ion's migration", "of": {"ion": "Sr", "charge": 2, "mechanism": "vacancy", "path": "the easiest that leads in all three directions"}, "method": {"name": "r²SCAN+U (U = 2.5 eV on Fe and 3 eV on W) in a supercell, on paths from nudged elastic bands in the learned potential PET-OMat", "program": "The DFT code, with UPET 0.3.1 and ASE 3.30 for the paths", "known_error": ""}, "notes": ["The barrier is the least energy, above the lowest form of one isolated vacancy, at which the hops that were found join into one network in three directions. The energy to make the vacancy, its binding to other defects, and zero-point motion are left out.", "The supercell has 80 atoms and repeats every 11.2 Å, with the crystal's lattice held. The vacancy is made by removing Sr²⁺, against a uniform background charge, so no polaron goes with it.", "The potential's own figures and the size corrections come from structures that the learned potential PET-OMat relaxed and DFT didn't. The potential was trained on PBE, and has no notion of charge.", "Each energy has its own size correction, for the strain between the defect and its periodic copies, which the potential finds in a cell of 320 atoms. By a sum over point charges, the charge's interaction with its copies makes the barrier too high by about 0.9 eV divided by the static permittivity, which wasn't calculated.", "To the potential this lattice is squeezed, with a mean pressure of 3.7 GPa, which can shift its own values. PET-OMat learned the oxides and fluorides of Fe and W with a Hubbard U. PET-OMat takes no spins as input, and learned mostly from parallel ones.", "The search follows a limited number of forms and hops, and can miss a lower path.", "Fixed settings of the search for hops, unless a run says otherwise: BFGS relaxes the defect's forms to 0.015 eV/Å or for 150 steps, whichever comes first. Each hop is first relaxed halfway along, in up to 5 of the roomiest ways past the atoms in between. Only hops that may bear on a barrier, and a few more, get a band, by one of those ways. Another way gets one only if its middle lies below that band's top, so a lower way can be missed. A band starts with 5 to 9 images between its ends, and has springs of 1 eV/Å² and the improved tangent. FIRE moves it to 0.3 eV/Å or for 25 steps, and then, with its top image climbing and looser limits for the others, to 0.04 eV/Å or for 80 steps. A band that passes a resting place is split there. A top image that hasn't settled is then moved on its own, by BFGS. A hop is given up if its ends relax to other places, if over 0.12 eV/Å is left on its top image, or if an atom jumps over 2.2 Å between images. In a larger cell BFGS relaxes each form and saddle to 0.01 eV/Å or for 110 steps, with a saddle kept from moving along its unstable mode, or along its band if none is found. It counts as lost there if its fastest atom's distance to one of its 4 nearest neighbours changes by over 0.3 Å. Any band still running 120 minutes into the search is stopped, and so is any relaxation at 180 minutes.", "Fixed settings of the denser bands in PET-OMat: up to 12 hops that still have no saddle, and may decide the easiest path or the barrier that was asked for, get such bands from two starts, and keep the lower. Those have 7 to 35 images between their ends, whatever number the run has set, and springs of 5 eV/Å². FIRE moves them whole for up to 250 steps, and only then do their top images climb, by BFGS. They are given up 220 minutes into the search, and in this potential the search's other two limits on time are 180 minutes longer than usual.", "Fixed settings of DFT's correction of a hop: it takes up to 10 quasi-Newton steps, which start from the potential's force constants and move no atom over 0.2 Å. They end once the next is predicted to change the energy by under 0.02 eV, or 0.06 after the last that is allowed, and that change is added. A saddle whose first forces reach 0.15 eV/Å (rms) is also tested by a step off it, if any step is left.", "The values leave out spin–orbit coupling.", "The remaining notes are on the crystal's structure and ground state.", "In our tests on oxides, the gap in r²SCAN with a U missed measured ones by 0.5 eV on average, and was about as often too wide as too narrow.", "r²SCAN+U can choose the wrong magnetic order, or give one to a crystal that really has none."], "caution": "Some of these results are doubtful; see the notes after them.", "values": {"barrier_in_all_three_directions_eV": 2.76, "hops_calculated_in_DFT": [{"between": "two Sr sites", "length_Å": 3.96, "saddle_above_the_lowest_form_eV": 2.27}, {"between": "two Sr sites", "length_Å": 3.92, "saddle_above_the_lowest_form_eV": 2.4}, {"between": "two Sr sites", "length_Å": 4.06, "direction": "along ⟨110⟩", "saddle_above_the_lowest_form_eV": 2.76}, {"between": "two Sr sites", "length_Å": 3.98, "direction": "along ⟨110⟩", "saddle_above_the_lowest_form_eV": 2.87}], "neighbours_of_the_moving_ion": {"at_the_limiting_saddle": "4 O at 2.27 to 2.33 Å and 2 Fe at 2.93 Å", "nearest_other_atom_there": "W at 3.05 Å", "nearest_O_there_had_they_not_moved": "1.78 to 2.23 Å", "nearest_O_when_it_is_on_its_lattice_site": "8 at 2.54 to 2.81 Å"}, "size_correction_in_the_barrier_eV": -0.29, "by_the_learned_potential_alone": {"barrier_in_all_three_directions_eV": 3.0, "energies_along_the_limiting_hop_without_size_correction_eV": [0.0, 0.38, 1.53, 2.72, 3.29, 2.36, 1.02, 0.23, 0.0], "limiting_hop_bows_by_Å": 0.1}}, "structure": {"cell": {"a": 5.695, "b": 5.674, "c": 9.721, "beta": 126.11}, "sites": [["Sr", "4e", 0.2533, 0.0246, 0.7488], ["Fe", "2a", 0, 0, 0], ["W", "2d", 0.5, 0, 0.5], ["O", "4e", 0.1982, 0.0058, 0.2584], ["O", "4e", 0.2718, 0.7102, 0.0318], ["O", "4e", 0.3219, 0.2367, 0.0298]], "relaxed_in": "r²SCAN+U (U = 2.5 eV on Fe and 3 eV on W)", "starting_structure": "a measured one from the Crystallography Open Database"}, "ground_state": {"method": "r²SCAN+U", "program": "dft", "energy_above_hull_meV_per_atom": 0, "magnetic_order": "antiferromagnetic"}, "notes_on_the_results": {"notes": ["Those differ slightly, which adds to the error of any difference between the runs, and can by itself fail a check.", "The supercell's net moment is 0.0 μB with the vacancy at rest, and 0.0 at the saddle. Each was started from one pattern of spins, and other states of the spins or orbitals, which weren't searched, could shift the barrier.", "On the potential's vacancy and saddle, r²SCAN+U found forces of 0.22 eV/Å (rms). Relaxing them in r²SCAN+U moved atoms by up to 0.11 Å. That took 1 step for the vacancy and 2 steps for the saddle.", "The easiest path, which crosses the crystal along [101], takes 2.40 eV, by a calculation that rests partly on structures which only the potential relaxed.", "In the supercell the potential has 2.75 eV for the saddle that limits its own easiest path, and on the same structures, with no atom moved, a second potential, MACE-MPA-0, has 2.68 eV.", "The remaining notes are on the crystal's structure and ground state.", "The lowest calculated mixture of competing phases rests on the fitted energy of Fe, with which that metal's compounds are usually off by 0.1 eV for each of its atoms, and seldom by over 0.3. Alloys and other metal-rich compounds of Fe are left out in r²SCAN+U, and one of them might lower the mixture."]}, "run_times": {"this_property": ["The learned potential PET-OMat, relaxations and nudged elastic bands for a vacancy's hops, then single points of the smaller cell in MACE-MPA-0 (79 atoms, at least 4 paths, minima and saddles relaxed again with 319 atoms): 2.2 min on 16 vCPUs (Intel Xeon).", "The learned potential PET-OMat, finite-difference Hessian to precondition DFT's steps, 5 runs (79 atoms): 37 to 60 s each on 4 vCPUs (AMD EPYC), summing to 4.0 min.", "r²SCAN+U single point, 10 runs (79 atoms, 1 k-point, spin-polarised, charged cell): 2.1 to 8.1 min each on 4 vCPUs (Intel Xeon), summing to 40 min.", "r²SCAN+U single point, with its SCF unconverged, 11 runs (79 atoms, 1 k-point, spin-polarised, charged cell): 18 to 25 min each on 4 vCPUs (Intel Xeon), summing to 3.9 h.", "r²SCAN+U single point, 11 runs (79 atoms, 1 k-point, spin-polarised, charged cell): 3.4 to 11 min each on 16 vCPUs, summing to 78 min.", "Together these used 40 vCPU-hours."]}}